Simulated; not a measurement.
{"formula": "MnSeO3", "space_group": "P2_1/c", "property": "lattice thermal conductivity", "of": {"temperature_K": 300}, "method": {"name": "the phonons' Boltzmann equation with three-phonon, four-phonon and isotope scattering but none by spins, and wave-like tunnelling between branches, on forces from r²SCAN+U", "program": "The DFT code, phono3py 4.13 and FourPhonon 1.3, with our own scripts for the force constants", "known_error": "In our test of r²SCAN near 300 K on 7 crystals with such strongly damped phonons, it was typically a factor of 1.4 from the measured value, and mostly too low. None of those was a metal or a magnet, or held hydrogen."}, "notes": ["The conductivity is a mean over directions, for the perfect lattice as it is at 0 K, whether or not that survives to this temperature.", "The force constants were fitted to the forces in 70 randomly displaced supercells, with Born charges found by perturbation theory with PBEsol+U, on the crystal as relaxed in that, with a U of 3.9 eV on Mn.", "The forces are those of the antiferromagnetic state that was calculated, at 0 K. Heat that the spins carry is left out, and so is their scattering of phonons. That scattering would lower the lattice's part, above all where the spins are disordered. In our test at 300 K, MnF₂, MnO and MnTe, and NiO and Fe₂O₃ with a U, came out at 0.7 to 1.4 times their measured conductivities, but Cr₂O₃ at 3.4 times.", "The strongest bonds set the cubic forces' share, which says little of a loosely held atom.", "The carriers' medians are weighted by the heat that each mode carries, and that of the free path needn't be the product of the other two. These medians follow whichever modes still carry the heat, so more scattering can raise them.", "Branches are counted from the lowest at each wavevector.", "The phonons' mesh has 105 wavevectors, and a listed mode's share of the heat is that of all its equivalent wavevectors together. The modes nearest Γ also stand for the longer waves that the mesh misses, so their shares, and those of the lowest frequencies, depend on the mesh. The four-phonon rates are sampled at random, so the lifetime and share of a mode that is scattered mostly that way can be far off.", "Tunnelling between branches is in the conductivity, and is left out of the shares of the heat and of the medians.", "An element's sites are numbered in the order in which the structure lists them.", "The heat capacity and the diffusivity too are the vibrations' alone.", "Wavevectors q are in the reciprocal axes of the conventional cell.", "The remaining notes are on the crystal's structure and ground state.", "A real form can lie above another if it is made at high pressure or temperature. DFT can also misrank two forms, as r²SCAN puts rutile above anatase, and hcp Co above bcc.", "In our tests on oxides, the gap in r²SCAN with a U missed measured ones by 0.5 eV on average, and was about as often too wide as too narrow.", "r²SCAN+U can choose the wrong magnetic order, or give one to a crystal that really has none."], "caution": "Some of these results are doubtful; see the notes after them.", "structure": {"cell": {"a": 5.269, "b": 8.353, "c": 13.798, "beta": 98.89}, "sites": [["Mn", "4e", 0.0298, 0.2343, 0.2508], ["Mn", "4e", 0.4193, 0.0767, 0.6021], ["Se", "4e", 0.1331, 0.7177, 0.5034], ["Se", "4e", 0.4854, 0.5376, 0.3144], ["O", "4e", 0.0136, 0.2403, 0.8986], ["O", "4e", 0.1157, 0.2474, 0.091], ["O", "4e", 0.2291, 0.0446, 0.7406], ["O", "4e", 0.3087, 0.6082, 0.0016], ["O", "4e", 0.3302, 0.0633, 0.2756], ["O", "4e", 0.3567, 0.7244, 0.322]], "relaxed_in": "r²SCAN+U (U = 1.7 eV on Mn)", "starting_structure": "a measured one from the Crystallography Open Database"}, "values": {"conductivity_W_per_m_K": 0.9, "conductivity_by_axis_W_per_m_K": {"a": 0.87, "b": 0.82, "c": 1.0}, "isotopically_pure_conductivity_W_per_m_K": 0.9, "conductivity_in_100_nm_grains_W_per_m_K": 0.83, "conductivity_by_axis_within_one_100_nm_grain_W_per_m_K": {"a": 0.82, "b": 0.76, "c": 0.94}, "frequency_below_which_heat_is_carried_in_100_nm_grains_cm-1": {"50%": 37, "90%": 186}, "percent_of_heat_by_the_lowest_three_branches_in_100_nm_grains": 62, "lattice_thermal_diffusivity_mm2_per_s": 0.42, "isochoric_heat_capacity_MJ_per_m3_K": 2.16, "heat_carriers": {"median_free_path_nm": 6.8, "median_speed_km_per_s": 2.1, "median_lifetime_ps": 3.3, "percent_of_heat_capacity_that_carries_half_the_heat": 0.65}, "frequency_below_which_heat_is_carried_cm-1": {"50%": 32, "90%": 166}, "percent_of_heat_by_frequency_cm-1": {"0 to 50": 73, "50 to 100": 11, "100 to 150": 5, "150 to 200": 3, "200 to 250": 2, "250 to 300": 2, "over 300": 4}, "percent_of_heat_by_branch": {"1": 23, "2": 33, "3": 10, "4": 4, "5": 5, "6": 1, "7 to 120": 24}, "modes_that_carry_the_most_heat": [{"branch": 2, "at": "q = (0, 1/5, 0)", "equivalent_wavevectors": 2, "frequency_cm-1": 20, "speed_km_per_s": 2.5, "lifetime_ps": 21, "percent_of_heat": 6.5}, {"branch": 2, "at": "q = (0, 0, 1/3)", "equivalent_wavevectors": 2, "frequency_cm-1": 20, "speed_km_per_s": 2.4, "lifetime_ps": 20, "percent_of_heat": 6.0}, {"branch": 2, "at": "q = (1/7, 0, 0)", "equivalent_wavevectors": 2, "frequency_cm-1": 20, "speed_km_per_s": 2.3, "lifetime_ps": 18, "percent_of_heat": 5.6}, {"branch": 2, "at": "q = (1/7, 1/5, 0)", "equivalent_wavevectors": 4, "frequency_cm-1": 29, "speed_km_per_s": 2.2, "lifetime_ps": 11, "percent_of_heat": 5.0}, {"branch": 1, "at": "q = (0, 0, 1/3)", "equivalent_wavevectors": 2, "frequency_cm-1": 19, "speed_km_per_s": 2.3, "lifetime_ps": 17, "percent_of_heat": 4.9}, {"branch": 5, "at": "q = (0, 0, 1/3)", "equivalent_wavevectors": 2, "frequency_cm-1": 42, "speed_km_per_s": 3.2, "lifetime_ps": 4.0, "percent_of_heat": 2.3}, {"branch": 3, "at": "q = (0, 1/5, 0)", "equivalent_wavevectors": 2, "frequency_cm-1": 22, "speed_km_per_s": 2.4, "lifetime_ps": 7.9, "percent_of_heat": 2.2}, {"branch": 1, "at": "q = (1/7, 1/5, 0)", "equivalent_wavevectors": 4, "frequency_cm-1": 20, "speed_km_per_s": 2.1, "lifetime_ps": 5.3, "percent_of_heat": 2.2}], "heat_capacity_weighted_anharmonic_linewidth_percent_of_frequency": 7.7, "that_linewidth_without_four_phonon_scattering_percent": 4.9, "cubic_forces_at_classical_thermal_displacements_percent_of_harmonic": 16, "four_phonon_percent_of_heat_carrying_phonons_scattering": 31, "tunnelling_percent_of_conductivity": 49}, "ground_state": {"method": "r²SCAN+U", "program": "dft", "energy_above_hull_meV_per_atom": 6, "magnetic_order": "antiferromagnetic"}, "notes_on_the_results": {"notes": ["The conductivity would be 31% higher without four-phonon scattering, and unchanged in the relaxation-time approximation.", "Our own correction for the longest sound waves, which phono3py's mesh samples poorly, gives 10% of the conductivity.", "The grains' walls are taken to scatter every phonon. The conductivity in grains includes 0.44 W/(m K) of tunnelling, which was calculated again with the walls' scattering added to the modes' widths. The values by axis within one grain include tunnelling.", "Tunnelling isn't calculated again for the mean values without four-phonon scattering and with one isotope of each element, but is held at 0.44 W/(m K).", "By the fitted force constants, the lowest optical mode at Γ is 43 cm⁻¹, with 46% of its kinetic energy on Se (31% on Se2 and 15% on Se1), 27% on O and 26% on Mn (22% on Mn1); and the lowest mode of the waves that double the cell, at q = (1/2, 0, 0), is 12 cm⁻¹, moving the atoms mostly along b, with 36% of its kinetic energy on Mn (22% on Mn1 and 14% on Mn2), 36% on Se (28% on Se2) and 28% on O. Under 40 cm⁻¹ the fit can be off by tens of cm⁻¹, and can hide a weak instability. A mode can be low because its atoms are heavy, so these shares needn't show which atom is held most loosely.", "At 300 K its phonons are strongly damped. Heat then also shifts their frequencies, which is left out, and can change the value by a third or more.", "In its harmonic spectrum, by frozen waves, a mode at Γ or on the zone's boundary is too soft, beside the calculation's noise, to be sure of its frequency or that it's real.", "The remaining notes are on the crystal's structure and ground state.", "The crystal lies 6 meV per atom above another structure of this formula, a measured one (COD 7008301) in space group P2_1/c too but with its atoms arranged differently."]}, "run_times": {"this_property": ["Drawing of randomly displaced supercells: 7 s on 4 vCPUs (AMD EPYC).", "r²SCAN+U single point, 74 runs (spin-polarised): from 26 s (120 atoms, 2 k-points) to 4.1 min (200 atoms, 4 k-points) on 16 vCPUs (AMD EPYC), summing to 79 min.", "PBEsol+U single point, 2 runs (40 atoms, spin-polarised): 22 s (20 k-points) and 80 s (72 k-points) on 16 vCPUs (AMD EPYC).", "PBEsol+U relaxation (40 atoms, 20 k-points, spin-polarised, 6 steps): 62 s on 16 vCPUs (AMD EPYC).", "PBEsol+U single point with band energies, 3 runs (40 atoms, 72 k-points, spin-polarised): from 1.8 min (bands at 21 k-points) to 3.1 min (bands at 90 k-points) on 16 vCPUs (AMD EPYC), summing to 7.2 min.", "PBEsol+U DFPT permittivity and Born charges with their ground state (40 atoms, 20 k-points, further k-points of its own for the field's response, spin-polarised): 2.3 min on 16 vCPUs (AMD EPYC).", "phono3py and FourPhonon, phonon Boltzmann transport with three-phonon scattering and randomly sampled four-phonon processes, after a fit of force constants to given forces (40 atoms, 105 three-phonon q-points): 12 min on 16 vCPUs (Intel Xeon).", "Together these used 28 vCPU-hours."]}}